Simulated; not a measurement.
{"formula": "HfB2", "space_group": "P6/mmm", "property": "relaxed structure and ground state", "method": {"name": "vdW-DF-cx", "program": "VASP 6.6.1", "in_general": "The crystal is relaxed with density functional theory in VASP, a plane-wave PAW code, using vdW-DF-cx, a nonlocal van der Waals functional, with spin. DFT starts from a learned potential's guess (PET-MAD or PET-OMat) where that lies near the starting structure, and from the starting structure too where the guess goes far. A few collinear magnetic orders are tried wherever a moment survives, and the relaxation keeps the starting symmetry unless such an order lowers it. All this is at 0 K, for perfectly ordered crystals, without zero-point energy, spin–orbit coupling or a Hubbard U. VASP gives the energies, forces and stresses, and our own optimiser moves the atoms and the cell, with the stress corrected for the finite cutoff."}, "values": {"volume_Å3_per_atom": 9.85, "density_g_per_cm3": 11.24, "formation_energy_eV_per_atom": -1.079, "band_gap_eV": 0.0, "magnetic_order": "none"}, "structure": {"cell": {"a": 3.137, "c": 3.469}, "sites": [["Hf", "1a", 0, 0, 0], ["B", "2d", "1/3", "2/3", 0.5]], "relaxed_in": "vdW-DF-cx", "starting_structure": "a measured one from the Crystallography Open Database", "before_relaxation": {"space_group": "P6/mmm", "cell": {"a": 3.14, "c": 3.48}, "sites": [["Hf", "1a", 0, 0, 0], ["B", "2d", "1/3", "2/3", 0.5]]}}, "measured": ["Measured at an unlisted temperature: a = 3.140 Å and c = 3.480 Å (Holleck, Journal of Nuclear Materials, 1967; COD 1510711). The relaxed volume is 0.5% smaller."], "notes_on_the_results": {"notes": ["Relaxed HfB₂: space group P6/mmm, 3 atoms in the primitive cell, 9.85 Å³ per atom, 11.24 g/cm³", "Neighbours: Hf has 12 B at 2.51 Å and 8 Hf (6 at 3.14 and 2 at 3.47 Å). B has 3 B at 1.81 Å and 6 Hf at 2.51 Å.", "Formation energy: −1.079 eV per atom, from hcp Hf (space group P6_3/mmc) and α-rhombohedral B (space group R-3m).", "Magnetism: no moments. No lower state came from starting with parallel spins.", "Band gap (vdW-DF-cx): none, so it is a metal. Its electrons could fill whole bands, but these overlap the next by at least 1.37 eV. The density of states at the Fermi level, averaged over about 0.1 eV, is 0.09 per eV per atom."]}, "run_times": {"this_calculation": ["VASP, vdW-DF-cx single point, 3 runs (3 atoms, light settings): from 7 s (900 k-points) to 21 s (6×6×6 k-mesh, spin-polarised) on 16 vCPUs, summing to 42 s.", "The learned potential PET-OMat, finite-difference Hessian to precondition DFT's relaxation, 2 runs (3 atoms): 7 to 9 s each on 4 vCPUs (AMD EPYC).", "VASP, vdW-DF-cx relaxation, 2 runs (3 atoms, 3 steps): 15 s (900 k-points) and 32 s (4,335 k-points) on 16 vCPUs (AMD EPYC).", "VASP, vdW-DF-cx single point with band energies (3 atoms, 1,617 k-points, bands at 288 k-points): 20 s on 16 vCPUs (AMD EPYC).", "Together these used 30 vCPU-minutes."]}}